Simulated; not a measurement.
{"film": "RuSi", "face": "CsCl-type RuSi(110)", "precursor": "Ru(acac)3", "co_reactants": ["SiH3Cl"], "abbreviations": {"Hacac": "acetylacetone (enol), C5H8O2", "acac": "acetylacetonate, C5H7O2"}, "about": "A calculated cycle of thermal atomic layer deposition (ALD), in growth on one face of the film itself, so it says nothing of nucleation on another material. Its values are calculated, and use a measurement only where they say so. The precursor and the process may never have been tried, and volatility wasn't calculated. * marks an adsorbed species, (g) a gas and (s) a solid. Formulas show which atoms are joined, and no multiple bonds.", "caveat": "In rev-vdW-DF2's tests of this slab with Cl, CO and an adatom, a finer k-mesh than the energies' moved an energy of adsorption by up to 0.03 eV (1.5%), a wider cell (where the site was the same) by 0.02 eV (1.1%), and more held layers by 0.04 eV (2.2%), where the percentages are of those energies' mean size. The film is taken to be this form of the crystal, though it may grow in another, or be amorphous.", "series": ["Thermal ALD on CsCl-type RuSi(110) with SiH3Cl, in which the metal's precursor changes", "Thermal ALD on CsCl-type RuSi(110) from Ru(acac)3, in which the co-reactant changes", "Thermal ALD from Ru(acac)3 and SiH3Cl, in which the film or its face changes"], "conditions": "Ru(acac)3 at 10 Pa for 2 s, then SiH3Cl at 100 Pa for 10 s, each followed by 5 s in vacuum.", "method": {"slab": "The slab was cut from the crystal at rev-vdW-DF2's lattice (a = 2.931 Å), and is 6.3 Å thick, with its lowest 50% of atoms held and Ru and Si outermost. In rev-vdW-DF2 it had the lowest surface energy of 8 endings of 5 low-index faces that aren't polar, each in its smallest cell, at chemical potentials midway between those of the film's equilibria with its two neighbouring solids.", "dft": "Plane-wave PAW DFT in our DFT code. Each adsorbed fragment and each step was calculated alone on a slab about 11 to 14 Å wide. Learned potentials proposed poses and paths, and rev-vdW-DF2 gave the structures and the adsorbates' harmonic vibrations. r²SCAN+rVV10, optB88-vdW and RPBE are single points on those. optB88-vdW is close kin to rev-vdW-DF2, so their agreement shows little. RPBE has no dispersion, and can leave a molecule unbound on those structures, which acts as a false barrier to its landing, so its kinetics means little for bulky precursors.", "network": "The steps were listed by rule: the loss of each ligand, the scissions of small fragments, chosen transfers of H and of ligands, and the ways to volatile products. A step outside that list may be faster. A metal complex or silane that any of our cycles doses is taken only in the pose in which it lands, even where a step makes it on the face. Some have a form that is lower by 0.2 to about 2 eV, so such a step can be far too slow. A larger ligand breaks down only by the one or two routes that a rough search with the learned potential PET-MAD found easiest, and takes H in one order. That choice matters: for one Ru precursor, adding other cycles' carbon fragments cut the growth 7 to 600 times, and the precursor's own deposition thousands of times.", "rates": "Harmonic transition-state theory, on the adsorbates' own modes less a saddle's lowest, with those under 50 cm⁻¹ raised to that, and ideal gases with their full entropy. There's no tunnelling, and equivalent paths count once. Diffusion and a molecule's landing in its adsorbed state are assumed to have no barrier. An atom joins or leaves a solid, with no barrier, as a bare adatom. On a flat face a lone one usually lies well above the solid, so the last ligand may leave more easily at a real step or island. A metal atom can also do so with one of the face's O, as at a kink, and in a further run with one halogen. Either can give etching, which may or may not be real. Where DFT's layers of a compound film's own elements, or of Al or Zn, gather into islands, atoms also pass straight between those and the solids, which can speed etching as well as growth, though a step's values are a lone adatom's. Other atoms first have to leave theirs.", "simulation": "Our own mean-field rate equations, with 15 sites a nm² and nothing fitted to measurements, ran from the clean face for up to 100 cycles. Residues can go on building up for thousands, so even a growth that isn't marked as still changing may later fall, or stop. By-products never return, one with a metal, Si or B but no C or H leaves no faster than its vapour pressure in that functional allows (where it isn't also a reactant, and the calculated solids and 100 Pa of O2 can make it up; RPBE's is often many powers of ten above the others', and can give false etching), and the face keeps its structure. In a cycle, residues stay on top and block the face, and a solid that their chemical potentials favour is only noted. The precursor was also run by itself, on the steps that all its cycles on this face share, and once more with its metal's carbides, nitrides, oxides and phosphides free to grow and one atomic layer of the film within reach. Any carbon of its own can also become graphite, with no barrier, in a third such run, and in no other. In those three its own O, and its N except on a nitride, are crowded as its other fragments are. No other solid has a surface of its own, so the model can miss the growth of an oxide that ends a real window. The cycles ended sooner only where they repeated exactly, or were very slow to integrate. Any others are marked as still changing if their deposit varied by over 5% plus 0.005 atoms a nm² in the last 30, unless they swing. A swing's mean can depend on the time steps. The metal and each calculated compound of the film's two elements can grow, with no barrier to nucleation or to mixing, though a bare metal atom reaches a compound only through its pure solid, and one atomic layer of the earlier film can react in each cycle, or in the whole of a reactant's run by itself. Many windows rest on that depth. Si or B that nothing takes up stays adsorbed, so its dose limits itself by assumption. Bare foreign adatoms that are under 1e-20 a site name no solid, unless the face also holds islands of them, or bare carbon chains. A gas whose solids weren't calculated is assumed to have another halide's vapour pressure: RuCl3 takes RuI3's. In rev-vdW-DF2 at 300 °C, 37 pairs of one metal's like chlorides, bromides and iodides, of which at least one was under 100 Pa, differed by a mean 0.8 powers of ten (6% of the free energy of vaporisation), and Mo's and Rh's fluorides by up to 4.", "crowding": "A fragment's binding weakens as in DFT's layers of it, or of one with the same two or more atoms other than H, and steeply beyond the densest, which a small cell can make too sharp for a large ligand. Any other, and NH3, is raised by the layer's spreading pressure times its van der Waals footprint, and if it's volatile by at most its binding. Any attraction in DFT's layers is left out, unless single atoms gather into islands. A gas with a calculated vapour pressure counts as volatile above 1e-4 Pa, a sharp switch that can itself start or stop the growth. Only this cycle's own layers lend their curves, so another cycle on this face may crowd the same fragment differently. A molecule that may lie on top of the layer takes almost no room, so one that evaporates slowly can pile up past a layer. A metal complex's saddle is raised as its reactants are, and any other by the mean of its two sides. There are no hydrogen bonds between unlike species, so NH3 and H2O are hindered too much. In 5678 of our rev-vdW-DF2 calculations of a fragment or a saddle in a layer of another, made after this rule was chosen, the mean rise was 0.52 eV, and 0.80 eV by this rule, whose mean error was 0.50 eV (77% of the rises' mean size). 40% of those layers were of O, CO, Cl or F, and 75% on pure metals. A full layer can jam, since a step's products need their whole size in it, which can give a false lack of growth. Growth can be very sensitive to those sizes: making one residue 7% smaller cut one cycle's a hundredfold, and giving fragments that differ only in H their own sizes, in place of one, moved some onsets by over 200 K, in several functionals alike. The model also assumes that H crowds only H, that bare metal atoms crowd only each other, that a co-reactant's own O, N, halogen, Si, B, Al or Zn species crowd only each other (but for O beside a halide or oxide precursor), and that all the rest crowd each other. In DFT's layers those groups do crowd each other. The assumption stands in for a real layer's defects and for reactions on top of it, so the groups' amounts can add up to more than a real face holds. One further run has a single group. Where a layer was calculated in two cells, and its lone fragment binds more strongly in the wider one than in the narrower, that gain is left out, as is any smaller repulsion."}, "checks_against_measurements": ["This model missed our pass mark against published processes (70% of each outcome right, and temperatures within 50 K, better than guessing their median and 75% in order). So did an earlier version, whose cases guided its changes. It ran at its own doses, on flat faces, and is fitted to no case, but wasn't built blind to any. Growth counted, self-limited or not, at any temperature that the paper tried, unless one foreign solid stayed favoured. The figures are rev-vdW-DF2's. Its new cases are too few for a pass. Of 6 processes that grew the metal, it grew it in 3, but all of those are just old cases with one more dose. In 6 that grew an oxide or a nitride, it grew no metal, but nothing else either. For 7 precursors, its temperatures of decomposition were a mean 219 K from the published ones (42% of the absolute temperature; +162 K with its sign), or 120 K (23%; +40 K) if their carbon can become graphite, against 85 K for guessing their median. Many of the published ones are only upper bounds, and one is disputed. On the old cases, which are no test of the changes, it grew the metal in 19 of the 24 that did (RPBE in 4, and rev-vdW-DF2 in 2 if every adsorbate crowds every other), and wrongly in 3 of the 11 that didn't. It was off by 78 K (16%; +58 K) in 18 lowest reported temperatures of growth, against 47 K for guessing, and by 267 K (50%; +255 K) in 8 of decomposition, or 126 K (24%; +37 K) with graphite, against 86 K. Temperatures outside 50 to 650 °C count as those ends, and without graphite 9 of the 15 precursors didn't decompose below 650 °C. Most of the processes that grew the metal burn the ligands of Ru, Rh or Ir, and none confirms the model's growth from a chloride, or of a silicide or an aluminide.", "Against the tabulated enthalpies of 26 whole reactions of 12 precursors (halides, carbonyls and RuO₄), for each molecule of precursor, the mean absolute error was 1.57 eV (47% of the mean size) in rev-vdW-DF2, 1.59 (47%) in r²SCAN+rVV10, 1.94 (57%) in optB88-vdW and 1.76 (52%) in RPBE. Every one was too far uphill in every method, so the methods' spread doesn't show this error. VASP repeated three of them in all but RPBE, and was a further 0.05 to 0.36 eV uphill (2% to 13% of the error). In rev-vdW-DF2, 93 differences between them of over 0.3 eV (5.1 on average) were 15% off, and 95% had the right sign. So rev-vdW-DF2 missed our pass mark (0.5 eV and 15%). For 3 that burn two precursors' ligands, the mean absolute error was 5.53 eV (8.9% of the mean size) in rev-vdW-DF2, 4.46 (7.1%) in r²SCAN+rVV10, 5.67 (9.1%) in optB88-vdW and 4.88 (7.8%) in RPBE. So rev-vdW-DF2 missed our pass mark (the same).", "Against 15 barriers of small molecules on Ru, Rh, Ir and NiAl, derived from measurements (three are those of functionals that match molecular beams, one of them RPBE), the mean absolute error was 0.41 eV (46% of the mean size) in rev-vdW-DF2, 0.50 (55%) in r²SCAN+rVV10, 0.35 (39%) in optB88-vdW and 0.16 (18%) in RPBE. On average rev-vdW-DF2 put the 7 from the gas 0.56 eV (77%) too low, the 5 splittings on the surface 0.29 eV (31%) too low and the 3 recombinations 0.28 eV (22%) too high. In rev-vdW-DF2, 29 differences between them of over 0.2 eV (0.87 on average) were 58% off, and 86% had the right sign. So rev-vdW-DF2 missed our pass mark (0.2 eV and 25%, with differences under 50% off and 85% right in sign). RPBE met it. Trends between faces are barely tested. No measured case had a halogen, a precursor or a large ligand, or was on Mo or a silicide.", "Against 9 binding energies of H, O and small molecules on Ru, Rh and Ir, derived from measurements, the mean absolute error was 0.33 eV (29% of the mean size) in rev-vdW-DF2, 0.49 (43%) in r²SCAN+rVV10, 0.33 (29%) in optB88-vdW and 0.29 (25%) in RPBE. In rev-vdW-DF2, all of them were too strong. RPBE's error is mostly that of NH₃ and two alkanes, which it binds too weakly or not at all. In rev-vdW-DF2, 7 differences between them of over 0.2 eV (0.61 on average) were 25% off, and 100% had the right sign. So rev-vdW-DF2 missed our pass mark (0.2 eV and 25%, with differences under 50% off and 85% right in sign). Trends between faces are barely tested. No measured case had a halogen, a precursor or a large ligand, or was on Mo or a compound."], "this_network": {"fragments": 88, "steps": {"with a saddle": 122, "with no saddle on their lowest proposed path": 2, "with an estimated top": 4, "dropped, since a fragment of theirs falls apart by itself": 1}, "layers": 17}, "how_steps_are_given": "Each functional's list is the reaction energy and the barrier (electronic, in eV), and log10 of the rate constant per second at 200, 300 and 400 °C. All are for the bare face, and count from reactants that lie apart, so crowding changes them. A rate is the constant times each reactant's coverage, and a landing's is for one site at its dose's pressure. The bonds and the prefactor are rev-vdW-DF2's, and the prefactor goes with the electronic barrier at 300 °C. The lists of fastest steps rank only scissions, chosen transfers and desorption, and not additions or most other reverse steps, which may be faster.", "cycle": {"simulation": "rev-vdW-DF2's at 400 °C", "outcome": "no growth of RuSi, with solid SiC favoured", "route": "A closed route for one unit of film, which doesn't run at any useful rate. It's pieced together from the commonest steps in any of that simulation's cycles, with a preference for taking up a co-reactant and for ordinary by-products.", "net": {"reaction": "Ru(acac)3(g) + 2 SiH3Cl(g) → RuSi(s) + 3 CH3CHO(g) + 2 CH3CCH(g) + SiCl2(g) + 3 CO(g) + 7/2 H2(g)", "electronic energy, and free energy at 200, 300 and 400 °C with each gas at 1 bar, in eV": {"rev-vdW-DF2": [8.43, 0.42, -1.06, -2.53], "r²SCAN+rVV10": [9.69, 1.68, 0.2, -1.27], "optB88-vdW": [8.65, 0.64, -0.83, -2.3], "RPBE": [6.3, -1.71, -3.18, -4.65]}, "agreement": "The functionals disagree on the sign at 300 °C, where they differ by up to 3.38 eV, or 257% of its mean size.", "by_other_methods": {"about": "Enthalpy at 298 K, partly from measurement. The gases and the solid's free atoms are in each method, in Gaussians, with rev-vdW-DF2's vibrations. The atoms condense by their elements' measured enthalpies of sublimation (CRC Handbook, 2000), and a compound forms from its elements in rev-vdW-DF2. It has no spin–orbit coupling, whose lowering of a heavy atom would put deposition further downhill. No rate or simulation uses it. Against the tabulated enthalpies of 12 reductions of gaseous halides and oxides by H₂, the mean absolute error was 0.46 eV (20% of the mean size) in ωB97M-V, 0.55 (23%) in ωB97M(2) and 0.35 (15%) in CCSD(T). So ωB97M-V missed our pass mark (0.5 eV and 15%). On the 26 reactions by which the slabs' methods were checked, the mean absolute error was 0.72 eV (21% of the mean size) in ωB97M-V, 0.85 (25%) in ωB97M(2) and 0.32 (9.4%) in CCSD(T). On the 3 that burn ligands, the mean absolute error was 1.68 eV (2.7% of the mean size) in ωB97M-V, 1.68 (2.7%) in ωB97M(2) and 0.32 (2.1%) in CCSD(T) (on the 1 that gave a value). No scored case had Rh or Ir.", "enthalpy_at_25_°C_eV": {"ωB97M-V": 6.3, "ωB97M(2)": 6.55}}}, "doses": [{"dose": "Ru(acac)3", "sum": "Ru(acac)3(g) + Si* → RuSi(s) + 3 CH3CHO(g) + CH2CC* + 7/2 H2(g) + 3 C2* + 3 O*", "steps": [{"step": "Ru(acac)3(g) → Ru(acac)3*", "rev-vdW-DF2": [0.0, 3.6, 3.6, 2.8], "r²SCAN+rVV10": [-1.4, 0.0, 3.6, 3.6, 3.5], "optB88-vdW": [-1.32, 0.0, 3.6, 3.6, 3.3], "RPBE": [2.08, 2.08, -28.8, -24.9, -22.1]}, {"step": "Ru(acac)3* → Ru(acac)2* + acac*", "note": "Its top is the highest of several saddles.", "rev-vdW-DF2": [-1.48, 0.45, 8.8, 9.7, 10.3], "r²SCAN+rVV10": [-1.52, 0.36, 9.8, 10.5, 11.0], "optB88-vdW": [-1.39, 0.41, 9.3, 10.1, 10.6], "RPBE": [-1.03, 0.47, 8.7, 9.6, 10.2], "log10_prefactor": 13.7}, {"step": "Ru(acac)2* → Ru(acac)* + acac*", "note": "Its top is the highest of several saddles.", "rev-vdW-DF2": [0.38, 0.99, 2.4, 4.2, 5.4], "r²SCAN+rVV10": [0.51, 0.95, 2.9, 4.6, 5.8], "optB88-vdW": [0.32, 0.9, 3.4, 5.0, 6.2], "RPBE": [-0.53, 0.86, 3.8, 5.3, 6.4], "log10_prefactor": 12.9}, {"step": "Ru(acac)* → Ru(CH3C(O)CC(CH3)O)* + H*", "rev-vdW-DF2": [0.1, 0.99, 3.3, 4.8, 5.9], "r²SCAN+rVV10": [0.12, 1.11, 2.1, 3.8, 5.1], "optB88-vdW": [0.28, 1.03, 2.8, 4.4, 5.6], "RPBE": [0.83, 1.64, -3.6, -0.9, 1.1], "log10_prefactor": 13.5}, {"step": "Ru(CH3C(O)CC(CH3)O)* → Ru* + CH3C(O)CC(CH3)O*", "rev-vdW-DF2": [0.54, 5.3, 6.6, 7.5], "r²SCAN+rVV10": [0.51, 0.7, 4.9, 6.2, 7.1], "optB88-vdW": [0.28, 0.36, 8.4, 9.1, 9.6], "RPBE": [0.32, 0.63, 5.6, 6.8, 7.6], "log10_prefactor": 12.3}, {"step": "acac* → CH3C(O)CC(CH3)O* + H*", "times": "2", "rev-vdW-DF2": [-0.08, 0.59, 8.6, 9.5, 10.1], "r²SCAN+rVV10": [0.0, 0.64, 8.0, 9.0, 9.7], "optB88-vdW": [-0.17, 0.62, 8.2, 9.2, 9.9], "RPBE": [-0.27, 0.44, 10.2, 10.8, 11.3], "log10_prefactor": 14.7}, {"step": "CH3C(O)CC(CH3)O* → CH3C(C)O* + CH3CO*", "times": "3", "rev-vdW-DF2": [0.5, 1.01, 2.0, 3.8, 5.0], "r²SCAN+rVV10": [0.52, 0.99, 2.2, 3.9, 5.1], "optB88-vdW": [0.61, 1.16, 0.3, 2.4, 3.8], "RPBE": [0.81, 1.55, -3.8, -1.0, 0.9], "log10_prefactor": 12.6}, {"step": "CH3C(C)O* → CH3CC* + O*", "times": "3", "rev-vdW-DF2": [0.02, 0.78, 5.3, 6.7, 7.7], "r²SCAN+rVV10": [-0.2, 0.67, 6.5, 7.7, 8.6], "optB88-vdW": [0.12, 0.88, 4.3, 5.9, 7.0], "RPBE": [0.18, 0.9, 4.0, 5.7, 6.8], "log10_prefactor": 13.6}, {"step": "CH3CC* → CH2CC* + H*", "times": "3", "rev-vdW-DF2": [0.5, 1.27, 0.4, 2.5, 3.9], "r²SCAN+rVV10": [0.56, 1.37, -0.7, 1.6, 3.2], "optB88-vdW": [0.47, 1.31, 0.0, 2.1, 3.6], "RPBE": [0.55, 1.43, -1.3, 1.1, 2.7], "log10_prefactor": 13.6}, {"step": "CH2CC* → CH2C* + C*", "times": "2", "rev-vdW-DF2": [0.08, 1.48, -3.0, -0.3, 1.6], "r²SCAN+rVV10": [-0.04, 1.4, -2.2, 0.3, 2.1], "optB88-vdW": [0.13, 1.59, -4.2, -1.3, 0.7], "RPBE": [0.53, 1.86, -7.1, -3.7, -1.3], "log10_prefactor": 12.6}, {"step": "CH2C* → CHC* + H*", "times": "2", "rev-vdW-DF2": [0.85, 1.44, -0.5, 2.0, 3.7], "r²SCAN+rVV10": [0.84, 1.44, -0.5, 2.0, 3.7], "optB88-vdW": [0.92, 1.54, -1.6, 1.1, 2.9], "RPBE": [0.91, 1.51, -1.3, 1.3, 3.2], "log10_prefactor": 14.6}, {"step": "CHC* → C2* + H*", "times": "2", "rev-vdW-DF2": [0.86, 1.57, -2.7, 0.1, 2.0], "r²SCAN+rVV10": [0.96, 1.71, -4.2, -1.2, 0.9], "optB88-vdW": [0.74, 1.4, -0.9, 1.5, 3.2], "RPBE": [0.86, 1.6, -3.0, -0.2, 1.7], "log10_prefactor": 13.8}, {"step": "CH3CO* + H* → CH3CHO*", "times": "3", "rev-vdW-DF2": [0.16, 0.52, 6.7, 7.7, 8.4], "r²SCAN+rVV10": [0.18, 0.5, 6.9, 7.8, 8.5], "optB88-vdW": [0.0, 0.55, 6.3, 7.4, 8.1], "RPBE": [0.1, 0.52, 6.7, 7.7, 8.4], "log10_prefactor": 12.2}, {"step": "CH3CHO* → CH3CHO(g)", "times": "3", "rev-vdW-DF2": [0.74, 0.74, 10.7, 11.9, 12.8], "r²SCAN+rVV10": [0.81, 0.81, 10.0, 11.4, 12.3], "optB88-vdW": [0.85, 0.85, 9.6, 11.0, 11.9], "RPBE": [-0.07, 0.0, 13.0, 13.1, 13.1], "log10_prefactor": 18.5}, {"step": "2 C* → C2*", "note": "Its top isn't a converged saddle, but is held where a learned potential's was.", "rev-vdW-DF2": [-0.04, 0.5, 2.7, 4.3], "r²SCAN+rVV10": [0.17, 1.46, -2.1, 0.6, 2.5], "optB88-vdW": [-0.14, 1.2, 0.7, 2.9, 4.4], "RPBE": [-0.55, 1.02, 2.6, 4.4, 5.7], "log10_prefactor": 13.4}, {"step": "2 H* → H2*", "times": "7/2", "rev-vdW-DF2": [0.1, 0.2, 10.9, 11.2, 11.5], "r²SCAN+rVV10": [0.07, 0.17, 11.2, 11.5, 11.7], "optB88-vdW": [0.12, 0.24, 10.4, 10.8, 11.2], "RPBE": [0.05, 0.16, 11.3, 11.6, 11.8], "log10_prefactor": 12.9}, {"step": "H2* → H2(g)", "times": "7/2", "rev-vdW-DF2": [0.35, 0.35, 11.5, 12.1, 12.4], "r²SCAN+rVV10": [0.48, 0.48, 10.1, 10.9, 11.4], "optB88-vdW": [0.26, 0.26, 12.5, 12.8, 13.1], "RPBE": [0.13, 0.13, 13.0, 13.1, 13.1], "log10_prefactor": 15.1}, {"step": "Ru* → Ru(s)", "reaction_energy_eV": {"rev-vdW-DF2": -1.86, "r²SCAN+rVV10": -1.65, "optB88-vdW": -1.77, "RPBE": -1.63}}, {"step": "Ru(s) + Si* → RuSi(s)", "reaction_energy_eV": {"rev-vdW-DF2": -1.31, "r²SCAN+rVV10": -1.58, "optB88-vdW": -1.2, "RPBE": -1.47}}]}, {"dose": "SiH3Cl", "sum": "2 SiH3Cl(g) + CH2CC* + 3 C2* + 3 O* → 2 CH3CCH(g) + SiCl2(g) + 3 CO(g) + Si*", "steps": [{"step": "SiH3Cl(g) → SiH3Cl*", "times": "2", "rev-vdW-DF2": [-1.68, 0.0, 5.0, 5.0, 4.9], "r²SCAN+rVV10": [-1.9, 0.0, 5.0, 5.0, 4.9], "optB88-vdW": [-1.5, 0.0, 5.0, 5.0, 4.9], "RPBE": [-0.93, 0.0, 5.0, 5.0, 4.9]}, {"step": "SiH3Cl* → SiH2Cl* + H*, with no saddle by assumption", "times": "2", "note": "Many starts of SiH3Cl* fell apart as they relaxed on the learned potential PET-MAD, so the simulation lets it split and rejoin with no saddle, beside any path that has one. DFT didn't test that.", "reaction_energy_eV": {"rev-vdW-DF2": -0.01, "r²SCAN+rVV10": 0.03, "optB88-vdW": -0.04, "RPBE": 0.01}}, {"step": "SiH2Cl* → SiHCl* + H*", "times": "2", "rev-vdW-DF2": [0.22, 0.52, 8.7, 9.6, 10.2], "r²SCAN+rVV10": [0.29, 0.63, 7.5, 8.6, 9.4], "optB88-vdW": [0.22, 0.55, 8.4, 9.3, 10.0], "RPBE": [0.25, 0.58, 8.0, 9.1, 9.8], "log10_prefactor": 14.2}, {"step": "SiHCl* → SiCl* + H*", "times": "2", "rev-vdW-DF2": [0.0, 10.5, 11.0, 11.3], "r²SCAN+rVV10": [-0.04, 10.4, 10.9, 11.3], "optB88-vdW": [0.09, 0.44, 9.3, 10.0, 10.5], "RPBE": [0.02, 0.37, 10.0, 10.6, 11.0], "log10_prefactor": 13.9}, {"step": "SiCl* → Cl* + Si*", "rev-vdW-DF2": [0.71, 0.82, 3.9, 5.4, 6.5], "r²SCAN+rVV10": [0.86, 0.99, 2.1, 4.0, 5.2], "optB88-vdW": [0.72, 0.79, 4.2, 5.7, 6.7], "RPBE": [1.0, 1.05, 1.4, 3.4, 4.7], "log10_prefactor": 12.6}, {"step": "SiCl* + Cl* → SiCl2*", "rev-vdW-DF2": [-0.42, 0.13, 10.8, 11.0, 11.2], "r²SCAN+rVV10": [-0.42, 0.17, 10.4, 10.7, 10.9], "optB88-vdW": [-0.49, 0.09, 11.2, 11.4, 11.5], "RPBE": [-0.52, 0.13, 10.8, 11.0, 11.2], "log10_prefactor": 12.2}, {"step": "SiCl2* → SiCl2(g)", "rev-vdW-DF2": [2.54, 2.54, -9.3, -4.8, -1.6], "r²SCAN+rVV10": [2.88, 2.88, -12.9, -7.7, -4.1], "optB88-vdW": [2.48, 2.48, -8.6, -4.2, -1.1], "RPBE": [1.82, 1.82, -1.5, 1.6, 3.8], "log10_prefactor": 17.6}, {"step": "C2* + H* → CHC*", "rev-vdW-DF2": [-0.86, 0.71, 5.2, 6.5, 7.4], "r²SCAN+rVV10": [-0.96, 0.75, 4.8, 6.1, 7.1], "optB88-vdW": [-0.74, 0.66, 5.7, 6.9, 7.7], "RPBE": [-0.86, 0.74, 4.8, 6.2, 7.1], "log10_prefactor": 12.7}, {"step": "CHC* + H* → CH2C*", "rev-vdW-DF2": [-0.85, 0.59, 6.3, 7.4, 8.2], "r²SCAN+rVV10": [-0.84, 0.6, 6.2, 7.3, 8.1], "optB88-vdW": [-0.92, 0.62, 5.9, 7.1, 7.9], "RPBE": [-0.91, 0.6, 6.2, 7.3, 8.1], "log10_prefactor": 12.6}, {"step": "C2* → 2 C*", "times": "2", "note": "Its top isn't a converged saddle, but is held where a learned potential's was.", "rev-vdW-DF2": [0.04, -0.1, 2.1, 3.7], "r²SCAN+rVV10": [-0.17, 1.29, -0.5, 1.9, 3.5], "optB88-vdW": [0.14, 1.34, -1.0, 1.4, 3.1], "RPBE": [0.55, 1.57, -3.5, -0.6, 1.4], "log10_prefactor": 13.2}, {"step": "CH2C* + C* → CH2CC*", "rev-vdW-DF2": [-0.08, 1.39, -1.5, 1.0, 2.8], "r²SCAN+rVV10": [0.04, 1.44, -2.1, 0.6, 2.4], "optB88-vdW": [-0.13, 1.46, -2.2, 0.5, 2.4], "RPBE": [-0.53, 1.33, -0.9, 1.6, 3.3], "log10_prefactor": 13.3}, {"step": "CH2CC* + H* → CH3CC*", "times": "2", "rev-vdW-DF2": [-0.5, 0.78, 4.4, 5.8, 6.8], "r²SCAN+rVV10": [-0.56, 0.81, 4.1, 5.5, 6.5], "optB88-vdW": [-0.47, 0.84, 3.8, 5.3, 6.3], "RPBE": [-0.55, 0.88, 3.3, 4.9, 6.0], "log10_prefactor": 12.6}, {"step": "CH3CC* + H* → CH3CCH*", "times": "2", "rev-vdW-DF2": [-0.27, 0.64, 6.2, 7.3, 8.1], "r²SCAN+rVV10": [-0.22, 0.69, 5.5, 6.8, 7.7], "optB88-vdW": [-0.32, 0.67, 5.8, 7.0, 7.9], "RPBE": [0.62, 6.3, 7.4, 8.2], "log10_prefactor": 12.9}, {"step": "CH3CCH* → CH3CCH(g)", "times": "2", "rev-vdW-DF2": [1.78, 1.78, -0.7, 2.5, 4.7], "r²SCAN+rVV10": [1.89, 1.89, -1.9, 1.5, 3.8], "optB88-vdW": [1.69, 1.69, 0.3, 3.3, 5.4], "RPBE": [0.84, 0.84, 9.3, 10.8, 11.7], "log10_prefactor": 18.2}, {"step": "C* + O* → CO*", "times": "3", "rev-vdW-DF2": [-0.97, 1.85, -6.1, -2.7, -0.3], "r²SCAN+rVV10": [-0.8, 2.07, -8.4, -4.6, -1.9], "optB88-vdW": [-0.95, 1.83, -5.9, -2.5, -0.1], "RPBE": [-1.68, 1.66, -4.0, -1.0, 1.2], "log10_prefactor": 13.6}, {"step": "CO* → CO(g)", "times": "3", "rev-vdW-DF2": [1.77, 1.77, -2.3, 0.8, 3.0], "r²SCAN+rVV10": [1.87, 1.87, -3.4, -0.1, 2.2], "optB88-vdW": [1.72, 1.72, -1.7, 1.3, 3.4], "RPBE": [1.4, 1.4, 1.7, 4.1, 5.7], "log10_prefactor": 16.4}]}]}, "competing_reactions": {"fastest_steps_of_each_reactant_and_ligand": {"Ru(acac)3*": [{"step": "Ru(acac)3* → Ru(acac)3(g)", "rev-vdW-DF2": [10.1, 12.3, 13.1], "r²SCAN+rVV10": [1.4, 1.4, 8.4, 11.0, 12.7], "optB88-vdW": [1.32, 1.32, 9.3, 11.7, 13.1], "RPBE": [-2.08, 0.0, 13.0, 13.1, 13.1], "log10_prefactor": 23.3}, {"step": "Ru(acac)3* → Ru(acac)2* + acac*", "values": "as above"}, {"step": "Ru(acac)3* → Ru(CH3C(O)CC(CH3)O)(acac)2* + H*", "rev-vdW-DF2": [-1.22, 0.84, 6.3, 7.6, 8.6], "r²SCAN+rVV10": [-1.28, 0.92, 5.4, 6.9, 8.0], "optB88-vdW": [-1.29, 0.88, 5.8, 7.2, 8.3], "RPBE": [-0.96, 0.88, 5.8, 7.3, 8.3], "log10_prefactor": 15.0}], "SiH3Cl*": [{"step": "SiH3Cl* → SiH2Cl* + H*, with no saddle by assumption", "values": "as above"}, {"step": "SiH3Cl* → SiH2Cl* + H*", "rev-vdW-DF2": [-0.01, 10.4, 10.9, 11.3], "r²SCAN+rVV10": [0.03, 0.42, 9.4, 10.1, 10.7], "optB88-vdW": [-0.04, 10.4, 10.9, 11.3], "RPBE": [0.01, 0.38, 9.9, 10.5, 11.0], "log10_prefactor": 13.9}, {"step": "SiH3Cl* → SiH3* + Cl*", "rev-vdW-DF2": [0.34, 0.8, 4.7, 6.1, 7.1], "r²SCAN+rVV10": [0.43, 0.87, 3.9, 5.5, 6.6], "optB88-vdW": [0.29, 0.83, 4.3, 5.8, 6.9], "RPBE": [0.48, 1.01, 2.4, 4.2, 5.5], "log10_prefactor": 13.1}, {"step": "SiH3Cl* → SiH3Cl(g)", "rev-vdW-DF2": [1.68, 1.68, -1.1, 1.9, 4.0], "r²SCAN+rVV10": [1.9, 1.9, -3.4, 0.0, 2.4], "optB88-vdW": [1.5, 1.5, 0.9, 3.6, 5.4], "RPBE": [0.93, 0.93, 6.9, 8.5, 9.7], "log10_prefactor": 16.7}], "acac*": [{"step": "acac* → CH3C(O)CC(CH3)O* + H*", "values": "as above"}]}, "the_precursor_alone": {"about": "One dose and purge of the precursor on the clean face at 400 °C, in rev-vdW-DF2's simulation.", "gases_given_off_less_taken_up_per_nm2": {"H2(g)": 2.7, "Ru(acac)3(g)": -0.27, "CO(g)": 0.031, "CH3CHO(g)": 0.027, "C2H2(g)": 0.025}, "left_on_each_nm2": {"C2*": 1.7, "O*": 1.5, "C*": 0.45}, "one_of_its_routes": "3 RuSi(s) + Ru(acac)3(g) → Ru4Si3(s) + 21/2 H2(g) + 15/2 C2* + 6 O*", "steps": [{"step": "Ru(acac)3(g) → Ru(acac)3*", "values": "as above"}, {"step": "Ru(acac)3* → Ru(acac)2* + acac*", "values": "as above"}, {"step": "Ru(acac)2* → Ru(acac)* + acac*", "values": "as above"}, {"step": "Ru(acac)* → Ru(CH3C(O)CC(CH3)O)* + H*", "values": "as above"}, {"step": "Ru(CH3C(O)CC(CH3)O)* → Ru* + CH3C(O)CC(CH3)O*", "values": "as above"}, {"step": "acac* → CH3C(O)CC(CH3)O* + H*", "times": "2", "values": "as above"}, {"step": "CH3C(O)CC(CH3)O* → CH3CCC(CH3)O* + O*", "times": "3", "rev-vdW-DF2": [-0.03, 1.03, 2.1, 3.8, 5.1], "r²SCAN+rVV10": [-0.16, 0.92, 3.2, 4.8, 5.9], "optB88-vdW": [0.05, 1.18, 0.5, 2.5, 4.0], "RPBE": [0.46, 1.62, -4.2, -1.3, 0.7], "log10_prefactor": 12.9}, {"step": "CH3CCC(CH3)O* → CH3C(O)CCCH2* + H*", "times": "3", "rev-vdW-DF2": [0.38, 0.73, 6.2, 7.3, 8.1], "r²SCAN+rVV10": [0.28, 0.63, 7.2, 8.2, 8.9], "optB88-vdW": [0.54, 0.92, 4.2, 5.7, 6.8], "RPBE": [0.58, 0.93, 4.1, 5.6, 6.7], "log10_prefactor": 13.8}, {"step": "CH3C(O)CCCH2* → CH3CCCCH2* + O*", "times": "3", "rev-vdW-DF2": [0.41, 1.15, 1.4, 3.5, 4.9], "r²SCAN+rVV10": [0.35, 1.17, 1.2, 3.3, 4.8], "optB88-vdW": [0.39, 1.1, 2.0, 4.0, 5.4], "RPBE": [0.72, 0.8, 3.0, 4.5], "log10_prefactor": 13.6}, {"step": "CH3CCCCH2* → CH2CCCCH2* + H*", "times": "3", "rev-vdW-DF2": [0.32, 0.78, 5.7, 6.9, 7.8], "r²SCAN+rVV10": [0.28, 0.78, 5.7, 6.9, 7.8], "optB88-vdW": [0.38, 0.89, 4.5, 6.0, 7.0], "RPBE": [0.49, 0.94, 4.0, 5.5, 6.6], "log10_prefactor": 13.8}, {"step": "CH2CCCCH2* → CH2CC* + CH2C*", "times": "3", "rev-vdW-DF2": [-0.22, 0.8, 5.4, 6.8, 7.9], "r²SCAN+rVV10": [-0.19, 0.91, 4.2, 5.9, 7.0], "optB88-vdW": [-0.29, 0.74, 6.0, 7.4, 8.3], "RPBE": [-0.34, 0.67, 6.8, 8.0, 8.9], "log10_prefactor": 13.9}, {"step": "CH2CC* → CH2C* + C*", "times": "3", "values": "as above"}, {"step": "CH2C* → CHC* + H*", "times": "6", "values": "as above"}, {"step": "CHC* → C2* + H*", "times": "6", "values": "as above"}, {"step": "2 C* → C2*", "times": "3/2", "values": "as above"}, {"step": "2 H* → H2*", "times": "21/2", "values": "as above"}, {"step": "H2* → H2(g)", "times": "21/2", "values": "as above"}, {"step": "Ru* → Ru(s)", "values": "as above"}, {"step": "4 RuSi(s) → Ru4Si3(s) + Si*", "times": "3/4", "reaction_energy_eV": {"rev-vdW-DF2": 1.35, "r²SCAN+rVV10": 1.62, "optB88-vdW": 1.16, "RPBE": 1.5}}, {"step": "4/3 Ru(s) + Si* → 1/3 Ru4Si3(s)", "times": "3/4", "reaction_energy_eV": {"rev-vdW-DF2": -1.29, "r²SCAN+rVV10": -1.57, "RPBE": -1.47}}]}, "by_thermodynamics": {"about": "Each reactant's most favourable overall reaction by itself or with the film, whatever its rate, among the calculated solids and this network's gases, by rev-vdW-DF2's free energy at 300 °C.", "Ru(acac)3": {"reaction": "3 RuSi(s) + Ru(acac)3(g) → 3 SiO2(s) + 4 Ru(s) + 39/4 C(s) + 21/4 CH4(g)", "electronic energy, and free energy at 200, 300 and 400 °C with each gas at 1 bar, in eV": {"rev-vdW-DF2": [-15.45, -17.51, -17.87, -18.21], "r²SCAN+rVV10": [-16.21, -18.27, -18.63, -18.97], "optB88-vdW": [-16.52, -18.58, -18.94, -19.27], "RPBE": [-13.16, -15.22, -15.58, -15.92]}, "agreement": "The functionals agree on the sign at 300 °C, where they differ by up to 3.36 eV, or 19% of its mean size."}, "SiH3Cl": {"reaction": "3/2 RuSi(s) + SiH3Cl(g) → 3/4 Ru2Si3(s) + 1/4 SiCl4(g) + 3/2 H2(g)", "electronic energy, and free energy at 200, 300 and 400 °C with each gas at 1 bar, in eV": {"rev-vdW-DF2": [-0.96, -1.01, -1.07], "r²SCAN+rVV10": [-0.55, -0.85, -0.91, -0.97], "optB88-vdW": [-0.64, -0.95, -1.0, -1.06], "RPBE": [-0.43, -0.73, -0.79, -0.85]}}}, "decomposition_in_the_gas": {"method": "Single points in Gaussian bases in our DFT code, on PBE0-D3(BJ) structures, for the single steps that a search with the learned potential OrbMol-v2 found likeliest. Saddles have transition-state theory's rates, and bonds that break without one a ceiling, from rejoining at every collision. The rates are for 10 Pa of the vapour in 100 Pa of N2, and are forward ones alone, so less is lost where the products rejoin. Surfaces, chains and routes of several steps aren't counted, and can be far faster. Against 5 measured rates of silanes' and aluminium alkyls' eliminations at high pressure, the rates were off by a mean factor of 18.1 in ωB97M-V, 19.8 in PBE0-D3(BJ) and 86.0 in r²SCAN-D4. As free-energy barriers, in ωB97M-V, 8 differences between them of over 0.2 eV (0.68 on average) were 29% off, and 100% had the right sign. So ωB97M-V missed our pass mark (tenfold, with differences under 50% off and 85% right in sign). No transition metal's rate was checked, nor the slowing at low pressure. These rates aren't in the simulation.", "Ru(acac)3": {"fastest_at_400_°C": "Ru(acac)3 → Ru(CH3C(O)CHCO)(acac)2 + CH3", "log10 of a ceiling on the calculated channels' forward rate per second at 200, 300 and 400 °C": {"ωB97M-V": [-11.2, -6.0, -2.2], "PBE0-D3(BJ)": [-10.8, -5.5, -1.7], "r²SCAN-D4": [-7.6, -3.1, 0.1], "ωB97M(2)": [-9.3, -4.5, -1.1]}}, "SiH3Cl": {"fastest_at_400_°C": "SiH3Cl → SiHCl + H2", "log10 of the calculated channels' forward rate per second at 200, 300 and 400 °C": {"ωB97M-V": [-16.1, -11.2, -7.7], "PBE0-D3(BJ)": [-14.9, -10.2, -6.9], "r²SCAN-D4": [-14.4, -9.8, -6.6], "ωB97M(2)": [-17.2, -12.1, -8.5], "CCSD(T)": [-16.5, -11.5, -8.0]}}}}, "simulated_growth": {"about": "Simulated every 25 °C. Growth is the metal's atoms a nm² in the last cycle, and counts from 0.15. It's unlimited, as in chemical vapour deposition, if it's over 30 or if a dose of the precursor by itself still deposits over a quarter as much after 200 to 1,900 s of it, on the shared steps, which lack any traps or routes that this cycle's add. That deposit may then still be changing, by tenfold or more. What one reactant deposits otherwise is named at about that share, and etching is a net loss of the metal. Such rates assume an endless supply of gas. Self-limited growth needn't be saturated, since the cycle may clear the residues that stop a reactant by itself. A window is where growth is self-limited, the metal's share of the deposit is within 9 at.% of the film's, the precursor doesn't go on depositing with its residues, and no foreign solid is named. One is named only if it's favoured at the end of every dose (in unlimited growth, of the precursor's), among the elements and the incomplete set of compounds, nearly all binary, that were calculated. The face also has to hold over one atom a nm² of each of its foreign elements, even if only in whole ligands, so a solid may be favoured within a window too. Of several, the one that gains most for each of its atoms is named, though another may be more stable. All four functionals put every checked deposition from a halide, a carbonyl or RuO4 too far uphill, by about half of its enthalpy's mean size, so a lack of growth, or etching, may be false even where they agree.", "doubt": "The precursor's carbon has no sink in the model's main runs, so any that stays shuts the face, and limits the growth by assumption. A lack of deposition by the precursor alone, or a window's upper end, is therefore no sign that it's stable. In the other limit, if its carbon can also become graphite with no barrier, which may be too easy, the precursor alone still stops up to 650 °C in rev-vdW-DF2. Other residues, or fragments that don't reach bare C, can still shut the face, so that is no sign of stability either. Near or below the simulated amounts of O* and SiCl*, DFT's layers rebuild the face or react, so their saturation is unsure, and a real face may go on reacting.", "rev-vdW-DF2": {"outcomes": {"50 °C": "no growth of RuSi, with solid SiO2 favoured", "75 to 250 °C": "no growth of RuSi, with solid C favoured", "275 °C": "no growth of RuSi, with solid SiO2 favoured", "300 to 650 °C": "no growth of RuSi, with solid SiC favoured"}, "°C": [100, 150, 200, 250, 300, 350, 400], "Ru in a cycle": [0, 0, 0, 0, 0, 0, 0], "Si in a cycle": [0, 0, 0, 0, 0, 0, 0], "Ru from the precursor alone, with no sink for its carbon": [0, 0, 0, 0, 0, 0, 0], "Ru from the precursor alone, if its residues can form solids, and its carbon graphite, with no barrier": [0, 0, 0, 0, 0, 0, 0], "C left in broken ligands by its first dose": [11, 12, 9.3, 9.0, 7.7, 5.4, 3.9], "at_400_°C_where_the_cycles_give_no_growth": {"left_on_each_nm2": {"Si*": 15, "C2*": 3.6, "O*": 0.73, "C*": 0.092}, "most_limiting_step": "None was found within a few cycles, but making C2H2* → C2H2(g) ten times faster both ways helps later. Over the last 20 of 200 more cycles the mean growth is 0.015 with that haste, and 0.00055 without. No other step was followed so long."}}, "r²SCAN+rVV10": {"outcomes": {"50 to 75 °C": "no growth of RuSi, with solid SiO2 favoured", "100 to 350 °C": "no growth of RuSi, with solid C favoured", "375 to 650 °C": "no growth of RuSi, with solid SiC favoured"}, "°C": [100, 150, 200, 250, 300, 350, 400], "Ru in a cycle": [0, 0, 0, 0, 0, 0, 0], "Si in a cycle": [0, 0, 0, 0, 0, 0.0052, 0], "Ru from the precursor alone, with no sink for its carbon": [0, 0, 0, 0, 0, 0, 0], "Ru from the precursor alone, if its residues can form solids, and its carbon graphite, with no barrier": [0, 0, 0, 0, 0.011, 0, 0], "C left in broken ligands by its first dose": [13, 13, 8.6, 8.8, 8.7, 7.1, 5.5], "at_400_°C_where_the_cycles_give_no_growth": {"left_on_each_nm2": {"Si*": 13, "O*": 3.6, "C2*": 2.5, "SiCl*": 1.1}, "most_limiting_step": "C* + O* → CO*, in the dose and purge of SiH3Cl. Its barrier on the bare face is 2.07 eV. Made ten times faster both ways, it raises the growth a few cycles later from 0.0017 to 0.0064, the most of 2 tried that pile up no residue. Over the last 20 of 200 more cycles the mean growth is 0.0062 with that haste, and 0.0015 without."}}, "optB88-vdW": {"outcomes": {"50 to 75 °C": "no growth of RuSi, with solid SiO2 favoured", "100 to 225 °C": "no growth of RuSi, with solid C favoured", "250 °C": "no growth of RuSi, with solid SiO2 favoured", "275 to 650 °C": "no growth of RuSi, with solid SiC favoured"}, "°C": [100, 150, 200, 250, 300, 350, 400], "Ru in a cycle": [0, 0, 0, 0, 0, 0, 0], "Si in a cycle": [0, 0, 0, 0, 0, 0, 0], "Ru from the precursor alone, with no sink for its carbon": [0, 0, 0, 0, 0, 0, 0], "Ru from the precursor alone, if its residues can form solids, and its carbon graphite, with no barrier": [0, 0, 0.0057, 0, 0, 0.0056, 0], "C left in broken ligands by its first dose": [12, 11, 8.6, 8.8, 9.0, 8.0, 6.3], "at_400_°C_where_the_cycles_give_no_growth": {"left_on_each_nm2": {"Si*": 15, "C2*": 3.1, "O*": 3.0}, "most_limiting_step": "None was found within a few cycles, but making CHC* + H* → C2H2* ten times faster both ways helps later. Over the last 20 of 200 more cycles the mean growth is 0.00065 with that haste, and 0.00038 without. No other step was followed so long."}}, "RPBE": {"outcomes": {"50 to 650 °C": "no growth of RuSi"}, "°C": [100, 150, 200, 250, 300, 350, 400], "Ru in a cycle": [0, 0, 0, 0, 0, 0, 0], "Si in a cycle": [0, 0, 0, 0, 0, 0, 0], "Ru from the precursor alone, with no sink for its carbon": [0, 0, 0, 0, 0, 0, 0], "Ru from the precursor alone, if its residues can form solids, and its carbon graphite, with no barrier": [0, 0, 0, 0, 0, 0, 0], "C left in broken ligands by its first dose": [0, 0, 0, 0, 0, 0, 0], "at_400_°C_where_the_cycles_give_no_growth": {"left_on_each_nm2": {"Si*": 14}}}, "rev-vdW-DF2, if every adsorbate crowds every other": {"50 to 75 °C": "no growth of RuSi", "100 to 375 °C": "no growth of RuSi, with solid SiO2 favoured", "400 to 650 °C": "no growth of RuSi"}, "rev-vdW-DF2, if a metal atom can join or leave the film with one halogen, as at a kink": {"50 °C": "no growth of RuSi, with solid SiO2 favoured", "75 to 250 °C": "no growth of RuSi, with solid C favoured", "275 °C": "no growth of RuSi, with solid SiO2 favoured", "300 to 650 °C": "no growth of RuSi, with solid SiC favoured"}}, "one_simulated_cycle": {"about": "Cycle 100 of rev-vdW-DF2's simulation at 400 °C, on each nm². Only the largest amounts are given.", "doses": [{"dose": "Ru(acac)3", "gases_given_off_less_taken_up": {"H2(g)": 0.018, "CO(g)": 0.0069}, "left_after_its_purge": {"Si*": 15, "C2*": 3.6, "O*": 0.75, "C*": 0.088}, "change_in_solids": {}}, {"dose": "SiH3Cl", "gases_given_off_less_taken_up": {"H2(g)": 0.015, "CO(g)": 0.015, "SiH3Cl(g)": -0.007}, "left_after_its_purge": {"Si*": 15, "C2*": 3.6, "O*": 0.73, "C*": 0.092}, "change_in_solids": {}}], "atoms_still_piling_up_in_each_cycle": {"C": 0.0092}}, "simulated_window_up_to_400_°C": {"rev-vdW-DF2": "none", "r²SCAN+rVV10": "none", "optB88-vdW": "none", "RPBE": "none", "agreement": "No functional has one.", "rev-vdW-DF2, if every adsorbate crowds every other": "none", "rev-vdW-DF2, if a metal atom can join or leave the film with one halogen, as at a kink": "none"}}